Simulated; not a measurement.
{"formula": "CuInTe2", "space_group": "I-42d", "property": "sound speeds, the Debye temperature, and rough estimates of the thermal conductivity", "method": {"name": "Christoffel's equation for sound, starting from the crystal as relaxed in LAK", "program": "VASP 6.6.1", "run_in": "LAK", "by_quantity": ["Debye temperature, longitudinal speed of sound, transverse speed of sound: LAK, from the elastic constants"], "in_general": "The elastic constants, from strained cells in the ground state's own method, give the speeds and the Debye temperature. Cahill's model gives the conductivity of a glass, and Slack's formula a rough one for the crystal, with no scattering calculated and the anharmonicity guessed from Poisson's ratio. In our test on 51 measured crystals, with r²SCAN's elastic constants, Slack's was typically off by a factor of 2.6, either way. The ground state's own program gives the stresses. Our own scripts fit the elastic constants to them, and apply the published formulas."}, "values": {"longitudinal_sound_speed_of_a_polycrystal_in_km/s": 3.58, "shear_sound_speed_of_a_polycrystal_in_km/s": 1.95, "Debye_mean_of_the_sound_speeds_in_km/s": 2.15, "highest_sound_speed_in_any_direction_in_km/s": 3.83, "lowest_sound_speed_in_any_direction_in_km/s": 1.53, "acoustic_impedance_of_a_polycrystal_in_MRayl": 20.0, "Debye_temperature_from_the_elastic_constants_in_K": 201, "least_lattice_thermal_conductivity_at_300_K_by_Cahill's_model_in_W/(m_K)": 0.4, "lattice_thermal_conductivity_at_300_K_by_Slack's_formula_in_W/(m_K)": 2.5}, "structure": {"cell": {"a": 6.367, "c": 12.738}, "sites": [["Cu", "4a", 0, 0, 0], ["In", "4b", 0, 0, 0.5], ["Te", "8d", 0.2185, 0.25, 0.125]], "relaxed_in": "LAK", "starting_structure": "a measured one from the Crystallography Open Database"}, "notes_on_the_results": {"notes": ["Sound, from the elastic constants by VASP's LAK: in a polycrystal 3.58 km/s lengthwise and 1.95 in shear, from a bulk modulus of 43.2 GPa, a shear modulus of 21.2 GPa and a density of 5.58 g/cm³. Its acoustic impedance is 20.0 MRayl.", "The three waves' speeds in km/s are 3.28, 2.27 and 2.27 along a; 3.38, 2.27 and 2.27 along c. Over all directions they range from 1.53 to 3.83.", "Debye temperature: 201 K, from a mean speed of 2.15 km/s, which is over the single crystal's directions and weights the slowest waves most.", "Cahill's model gives 0.40 W/(m K) at 300 K for the conductivity that its lattice would have as a glass, which is roughly the least that it could have.", "Slack's formula gives 2.5 W/(m K) at 300 K, for 8 atoms in the primitive cell and a Grüneisen parameter of 1.70, which is only guessed from Poisson's ratio, 0.29. No scattering of phonons was calculated."]}, "run_times": {"this_calculation": ["The learned potential PET-OMat, finite-difference Hessian to precondition DFT's relaxation, 4 runs (8 atoms): 8 s each on 4 vCPUs (Intel Xeon), summing to 32 s.", "VASP, LAK relaxation in a fixed cell for the elastic constants, 4 runs (8 atoms, 11×11×11 k-mesh): from 25 min (6 steps) to 88 min (9 steps) on 32 vCPUs, summing to 3.4 h.", "Together these used 110 vCPU-hours."]}}